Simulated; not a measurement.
{"title": "the first reaction of F₂ near the Ge–Ge back bond of (*Ge)(*Si)(*SiF)GeF, on Si₀.₅Ge₀.₅(100)-(2×1), with one F on each dimer atom, at site 5", "sort": "an etchant's first reaction at a bond", "process": "chemical etching, by neutral molecules or atoms in a vacuum, with no ions, light or solvent", "equation": "the surface + F₂(g) → F (on a further Ge41) + F (on its neighbour Ge46 and a further Si53), with the surface's Ge46–Si53 parted", "notation": "A star marks an atom that is bound to the rest of the solid, a dot a dangling bond, and (g) one molecule or atom in the gas.", "surface": "Si₀.₅Ge₀.₅(100)-(2×1), with one F on each dimer atom. It was made from the H-ended face, with F in place of each H.", "molecules": ["F₂, fluorine"], "method": {"slab": "The slab was cut from the bulk crystal, with 7 atomic layers and an H-capped back. The lowest 2 layers and their H are held. For this record DFT relaxed all but the 32 held atoms of the slab's 80 (Ge₂₈Si₂₈H₁₆F₈), in a periodic cell of 11.07 by 11.07 Å at 90° (1.22 nm²) that is 25 Å high. The cell's sides and the held atoms' places were set beforehand, with our DFT code, another plane-wave PAW code.", "dft": "Plane-wave PAW DFT in VASP 6.6.1, with a cutoff of 500 eV, a 2×2 mesh of k-points shifted from Γ by 0.5 and 0.5 of a step, Gaussian smearing of 0.01 eV and a dipole correction. Each gas is one molecule in a box, at the same cutoff. The PAW datasets are VASP's F_GW_new, Ge_GW, Ge_d, H_GW and Si, whose projectors are applied in real space on slabs. Of an element's two, the one with the d shell as valence is for its atoms in the bonds that the search named, those that leave, those bound to N, O or F before the step, and a gas's. Structures were converged on r²SCAN+rVV10's own forces, to 0.03 eV/Å unless a doubt says otherwise, by our optimiser, in which a learned potential only chooses the next point. Each energy is then a single point from a fresh start, with its total moment held at a whole number. Where a closed shell on a slab had orbitals that polarise easily, or a narrow gap, a start with opposed moments was tried too, and a triplet if that won, if the gap was narrow or, in r²SCAN+rVV10, if one atom had filled and empty levels close together. A molecule with a small gap was tried at other total moments. Other methods began from r²SCAN+rVV10's moments, and on a slab kept an open shell's total. The lowest state is given, and that search can miss a lower one. The values in HSE06-D3(BJ), rev-vdW-DF2 and RPBE are such single points on r²SCAN+rVV10's structures, and not those methods' own minima or saddles. RPBE has no dispersion term, so can put a state that dispersion binds, as it does a large adsorbed molecule, far too high. The values on a finer k-mesh are single points on the same structures. Short launches in RPBE start each run, seed its spins, and print the charges of r²SCAN+rVV10's orbitals, which they then hold still. Their energies and forces, of which VASP can warn, aren't used. HSE06's exact exchange is on VASP's coarser grid (PRECFOCK = Fast), which by an estimate puts about 1% of such cases off by 0.02 to 0.05 eV, or over 10% of a small value.", "search": "Paths were searched with the potential PET-MAD (PET-MAD-S 1.6, learned from r²SCAN without spin), with D3(BJ) added. From 3 choices of reacting atoms it relaxed 80 poses with the bonds half made, tried to climb from 16 of them to saddles, and drove the bonds from 10 other starts, and found 10 paths, repeats included. The choices were of these sorts: end on; side on. 3 of the lowest paths were then tried in DFT. The record gives one that runs downhill from the gas if there is one, and otherwise the lowest, preferring those without side reactions. A lower path, or another reaction altogether, may exist. Any barrier between the gas and the path's start wasn't searched for in DFT. Beside those counts, a second search from 40 new starts, with another learned potential, offered DFT no further path. Paths that begin after some other reaction were refused. DFT also relaxed an adsorbed form that an earlier search had met on this surface, for this step or another. That gave the adsorbed complex.", "zero_point_terms": "They are harmonic, from the vibrations of 10 atoms at and around the reacting bonds, with all the others held. DFT's are from central differences of 0.03 Å, which soften the turning of an X–H, so that a free H₂'s or HF's reads up to about 200i cm⁻¹. "}, "known_errors": ["Where 17 saddles from the same search were set against experiments, mostly for small molecules on silicon and metals, r²SCAN+rVV10's energy from the gas was off by 0.38 eV on average (70% of their mean size), and too low in 16. Against seven measured activation energies of eliminations from silanes, halodisilanes and germanes in the gas, r²SCAN+rVV10 with zero-point terms was off by 0.18 eV on average (8%), and missed our mark on the changes between like reactions (0.28 eV off, or about 100% of their mean size). On those molecules ωB97M-V (7%) and CCSD(T) (5%) met our marks. The highest step of one atom's removal didn't predict the measured activation energies of eight whole etches of Si and SiO₂, and missed our mark. Three of those, all by halogens or their atoms, had a stage for which no path to a stable product was found, and the other five were off by 0.8 eV on average (about 80%). These checks, and any counts of repeated searches, are from calculations in our DFT code, another code. The quickest 26 of 28 steps that were searched afresh in both codes had the same sort of outcome, though in one a search found only a part of the path. Their r²SCAN+rVV10 barriers and other energies differed by a mean 0.018 eV (under 2%), and by at most 0.05 eV but for two reaction energies (0.13 and 0.28 eV), whose searches probably found different products. The other 2 weren't compared.", "In a random 44 steps with a whole barrier, a harder search from another seed moved that by a mean 0.04 eV (3%), and lowered no highest saddle by over 0.05 eV, but in two it found only a barrier 0.3 or 0.5 eV (5 or 48%) higher. Of eight with a partial or stray path, it lowered one by 1.05 eV (75% of those barriers' mean). Of 11 with no barrier, it gave a saddle in one. ", "Energies are electronic ones, extrapolated to no smearing, with no zero-point, thermal or entropy terms and no spin–orbit coupling. They hold for this slab and coverage, and the slab's size wasn't varied for this case.", "Only this bond was searched, so the etchant may react more easily at another. "], "doubts": ["The alloy is one random arrangement, with each layer half Ge and every dimer Si–Ge, whereas Ge gathers at a real face.", "Some of these results are doubtful; see the notes after them."], "reacting_bonds": {"mechanism_searched": "A search for the cleavage of just this bond found no path from the whole etchant and surface. So this one asked only for one F–F bond's parting beside it, and the equation tells what followed.", "how_the_search_began": "side on", "bonds_to_break": ["F81–F82"], "pairs_that_the_search_drew_together": ["Ge54–F81", "Ge46–F82"], "bonds_free_to_break_or_stay": ["Ge54–Ge46"]}, "outcome": "No barrier was found along this path. DFT followed it downhill to the reacted state. It starts 0.08 eV below the reactants apart, with the gas's nearest atom 3.0 Å from one of the surface's. The gas can also stay whole, as the adsorbed complex, and the barrier from that is unknown.", "values": [{"quantity": "barrier from the path's start to its end", "definition": "No saddle was found, in r²SCAN+rVV10. The other methods didn't test that.", "eV": {"r²SCAN+rVV10": 0.0}}, {"quantity": "adsorption energy", "definition": "The energy of the adsorbed complex less that of the reactants apart. It's negative where the gas binds, before it reacts. Only places near the reacting sites were searched.", "eV": {"r²SCAN+rVV10": -0.29, "HSE06-D3(BJ)": -0.06, "rev-vdW-DF2": -0.22, "RPBE": 0.14, "r²SCAN+rVV10 on a finer k-mesh": -0.29}, "agreement": "The slab's 3 methods with dispersion agree on the sign, and span 0.23 eV, or 79% of r²SCAN+rVV10's value. RPBE, without dispersion, has the opposite sign to r²SCAN+rVV10.", "zero_point_term_to_add_eV": {"r²SCAN+rVV10": 0.02}}, {"quantity": "reaction energy", "definition": "The energy of the path's end less that of the reactants apart. It's negative where the step releases energy. The product is the minimum in which this path ends, and may not be the lowest.", "eV": {"r²SCAN+rVV10": -5.24, "HSE06-D3(BJ)": -4.84, "rev-vdW-DF2": -5.07, "RPBE": -4.41, "r²SCAN+rVV10 on a finer k-mesh": -5.23}, "agreement": "The slab's 3 methods with dispersion agree on the sign, and span 0.40 eV, or 8% of r²SCAN+rVV10's value. RPBE, without dispersion, has the same sign as r²SCAN+rVV10.", "zero_point_term_to_add_eV": {"r²SCAN+rVV10": 0.04}}], "states": {"about": "All of these are r²SCAN+rVV10's, unless a key names another method. An atom's number is its place in the cell, and a bonded neighbour is any atom within about 1.3 times the sum of the covalent radii, which at a saddle can be a mere contact. Energies count from the surface before the step, with any arriving gas far away. A slab's gap and edges are those of the whole thin slab at its k-points, surface states and underside included, so they aren't the material's own. Those points omit Γ, so they can overstate even the slab's gap, and serve only to compare states. Where a molecule has no bound empty level, its LUMO is a state of its box. The dipole is the whole cell's, and is positive where its positive end is on top. Bader's charges are left out where their basins were doubtful, and on a slab with covalent bonds between like atoms, where their signs can mislead. Hirshfeld's are on another scale, and are usually several times smaller. ", "in_order": [{"state": "the surface before the step", "is": "a minimum", "lengths_Å": {"Ge54–Ge46": 2.43}, "bonded_neighbours_Å": {"Ge46": "Si53 2.37, Ge54 2.43, Ge33 2.45, Ge38 2.45", "Ge54": "F78 1.75, Si43 2.40, Si55 2.47, Ge46 2.43"}, "hirshfeld_charges_e": {"Ge46": -0.01, "Ge54": 0.2}, "gap_eV": {"r²SCAN+rVV10": 1.41, "HSE06-D3(BJ)": 1.83}, "band_edges_from_the_vacuum_eV": {"r²SCAN+rVV10": {"highest_filled": -7.05, "lowest_empty": -5.64}, "HSE06-D3(BJ)": {"highest_filled": -7.37, "lowest_empty": -5.54}}, "dipole_e_Å": -1.4}, {"state": "the arriving gas", "is": "a molecule of F₂", "lengths_Å": {"F81–F82": 1.4}, "bonded_neighbours_Å": {"F81": "F82 1.40", "F82": "F81 1.40"}, "hirshfeld_charges_e": {"F81": 0.0, "F82": 0.0}, "homo_lumo_gap_eV": {"r²SCAN+rVV10": 4.66, "HSE06-D3(BJ)": 7.13}}, {"state": "the adsorbed complex", "is": "a minimum off the path, the lowest that was found with the gas whole, which may lie at another site", "energy_eV": -0.29, "lengths_Å": {"F81–F82": 1.42, "F81–F78": 2.38, "F82–F80": 2.38}, "bonded_neighbours_Å": {"F78": "Ge54 1.76", "F80": "Ge56 1.76", "F81": "F82 1.42", "F82": "F81 1.42"}, "hirshfeld_charges_e": {"F78": -0.22, "F80": -0.22, "F81": 0.01, "F82": 0.01}, "gap_eV": {"r²SCAN+rVV10": 0.97, "HSE06-D3(BJ)": 1.82}, "dipole_e_Å": -1.39}, {"state": "the path's start", "is": "no minimum, but the point from which DFT's free relaxation began, as the potential's search placed it", "energy_eV": -0.08, "lengths_Å": {"F81–F82": 1.4, "Ge54–F81": 4.79, "Ge46–F82": 5.6, "Ge54–Ge46": 2.44}}, {"state": "the path's end", "is": "a minimum", "energy_eV": -5.24, "lengths_Å": {"F81–F82": 2.63, "Ge54–F81": 3.65, "Ge46–F82": 2.19, "Ge54–Ge46": 2.44}, "bonded_neighbours_Å": {"Ge46": "F82 2.19, Ge38 2.43, Ge33 2.43, Ge54 2.44", "Ge54": "F78 1.74, Si43 2.39, Si55 2.46, Ge46 2.44", "F81": "Ge41 1.85", "F82": "Si53 1.64, Ge46 2.19"}, "hirshfeld_charges_e": {"Ge46": 0.16, "Ge54": 0.2, "F81": -0.27, "F82": -0.1}, "gap_eV": {"r²SCAN+rVV10": 1.08, "HSE06-D3(BJ)": 1.46}, "dipole_e_Å": -1.44, "other_bonds_since_the_reactants": "Ge41–F81 and Si53–F82 formed, and Ge46–Si53 parted"}]}, "structures": {"about": "Positions in Å of the reacting groups and the atoms that hold them, with the vacuum along +z. The minima and saddles are r²SCAN+rVV10's. The slab is periodic in its plane, so two bonded atoms may be printed a cell apart.", "the path's start": "Ge33 2.73 5.49 12.60; Ge38 -0.01 8.32 12.42; Ge41 4.21 4.11 13.98; Si43 4.12 9.76 13.85; Ge46 1.31 6.94 13.97; Si53 -0.52 6.02 15.17; Ge54 2.26 8.88 15.09; Si55 0.49 10.61 15.10; F78 2.74 8.50 16.73; F81 3.34 5.61 18.43; F82 2.25 5.12 19.17", "the path's end": "Ge33 2.82 5.39 12.58; Ge38 -0.08 8.32 12.40; Ge41 4.00 4.38 14.48; Si43 4.17 9.84 13.82; Ge46 1.62 7.18 13.71; Si53 -0.99 5.93 15.50; Ge54 2.34 9.03 15.12; Si55 0.50 10.67 15.10; F78 2.73 8.50 16.73; F81 3.07 5.49 15.62; F82 0.59 6.38 15.48"}, "notes_on_the_results": {"doubts": ["By the path's end, Ge46–Si53 parted too. The search didn't ask for that, and the energies include it."]}, "run_times": ["r²SCAN+rVV10 relaxation in VASP, with the learned potential PET-MAD choosing the steps (80 atoms): 667 s on 16 vCPUs (AMD EPYC).", "r²SCAN+rVV10 single point in VASP, after a rough start in RPBE, 16 runs (80 to 82 atoms): 238 to 2,410 s each on 32 vCPUs (AMD EPYC, Intel Xeon).", "search for the step's paths with the learned potential PET-MAD and D3(BJ), 2 runs (82 atoms): 470 to 4,717 s each on 16 vCPUs (AMD EPYC).", "starts for a second search with the learned potential PET-MAD and D3(BJ), 2 runs (82 atoms): 198 to 330 s each on 8 vCPUs (AMD EPYC, Intel Xeon).", "searches for saddles and their ends with a learned potential, and not DFT, 2 runs (82 atoms): 19 to 214 s each on one shared H100.", "search for the lowest product with the learned potential PET-MAD and D3(BJ) (82 atoms): 404 s on 16 vCPUs (AMD EPYC).", "r²SCAN+rVV10 relaxation in VASP, with the learned potential PET-MAD choosing the steps, 9 runs (80 to 82 atoms): 424 to 4,368 s each on 32 vCPUs (AMD EPYC, Intel Xeon).", "r²SCAN+rVV10 relaxation of a molecule in VASP, with the learned potential PET-MAD choosing the steps (2 atoms): 123 s on 8 vCPUs (AMD EPYC).", "r²SCAN+rVV10 single point of a molecule in VASP, after a rough start in RPBE, 2 runs (2 atoms): 45 to 95 s each on 8 vCPUs (AMD EPYC).", "rev-vdW-DF2 single point of a molecule in VASP, after a rough start in RPBE (2 atoms): 82 s on 8 vCPUs (AMD EPYC).", "RPBE single point of a molecule in VASP, after a rough start in RPBE (2 atoms): 48 s on 8 vCPUs (AMD EPYC).", "HSE06-D3(BJ) single point of a molecule in VASP, after a rough start in RPBE (2 atoms): 30 s on 8 vCPUs (AMD EPYC).", "rev-vdW-DF2 single point in VASP, after a rough start in RPBE, 4 runs (80 to 82 atoms): 191 to 375 s each on 16 vCPUs (AMD EPYC, Intel Xeon).", "RPBE single point in VASP, after a rough start in RPBE, 4 runs (80 to 82 atoms): 203 to 468 s each on 16 vCPUs (AMD EPYC, Intel Xeon).", "HSE06-D3(BJ) single point in VASP, after a rough start in RPBE, 4 runs (80 to 82 atoms): 672 to 2,832 s each on 32 vCPUs (AMD EPYC, Intel Xeon).", "r²SCAN+rVV10 force constants by finite differences in VASP, 4 runs (80 to 82 atoms): 4,612 to 6,874 s each on 32 vCPUs (AMD EPYC, Intel Xeon).", "r²SCAN+rVV10 force constants by finite differences in VASP (2 atoms): 323 s on 8 vCPUs (AMD EPYC).", "r²SCAN+rVV10 search for saddles and their ends in VASP, with the learned potential PET-MAD choosing the steps (82 atoms): 19,618 s on 32 vCPUs (Intel Xeon).", "search for open lines to the bond with the learned potential PET-MAD and D3(BJ) (82 atoms): 264 s on 16 vCPUs (Intel Xeon).", "r²SCAN+rVV10 search for a direct attack in VASP, with the learned potential PET-MAD choosing the steps, 2 runs (82 atoms): 4,847 to 5,246 s each on 32 vCPUs (AMD EPYC, Intel Xeon).", "search for an intact product with the learned potential PET-MAD and D3(BJ) (82 atoms): 311 s on 16 vCPUs (AMD EPYC)."]}